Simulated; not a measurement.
{"formula": "CuMgRhF6", "space_group": "P4_2nm", "property": "lattice thermal conductivity", "of": {"temperature_K": 600}, "method": {"name": "the phonons' Boltzmann equation with three-phonon, four-phonon and isotope scattering, and wave-like tunnelling between branches, on forces from r²SCAN", "program": "The DFT code, phono3py 4.13 and FourPhonon 1.3, with our own scripts for the force constants", "known_error": "In our tests near 300 K, some in PBEsol, crystals that were too anharmonic for this method or had imaginary modes came out at 0.3 to 4 times the measured value."}, "notes": ["The crystal is taken as perfectly ordered, and any mixing of its elements on one kind of site, as in a solid solution, would usually lower the conductivity, and greatly if their masses differ widely.", "An element's sites are numbered in the order in which the structure lists them.", "Wavevectors q are in the reciprocal axes of the conventional cell.", "The remaining notes are on the crystal's structure and ground state.", "r²SCAN puts Cu's and Ag's filled d levels too high, so such a compound's gap is typically 1 to 2 eV too narrow, and can close."], "caution": "Some of these results are doubtful; see the notes after them.", "structure": {"cell": {"a": 4.743, "c": 9.465}, "sites": [["Cu", "2a", 0, 0, 0], ["Mg", "2a", 0, 0, 0.3308], ["Rh", "2a", 0, 0, 0.6656], ["F", "4c", 0.1903, 0.1903, 0.4995], ["F", "4c", 0.1988, 0.1988, 0.1718], ["F", "4c", 0.2032, 0.2032, 0.8253]], "relaxed_in": "r²SCAN", "starting_structure": "a calculated one from the Alexandria database"}, "values": {"conductivity_W_per_m_K": null}, "ground_state": {"method": "r²SCAN", "program": "dft", "energy_above_hull_meV_per_atom": 109, "magnetic_order": "none"}, "notes_on_the_results": {"notes": ["The conductivity isn't settled, since in displacements as large as thermal motion's at 600 K the cubic forces are 30.2% of the harmonic ones, and we trust force constants of the lattice at rest only up to 30%. The fitted force constants give no imaginary phonon.", "Its phonons' widths are on average 8.6% of their frequencies, where we trust this perturbation theory only up to 8%. The solution itself came to 1.76 W/(m K), as a mean over directions. That and the figures below may be far off, and count as no values. In our tests, crystals that were too anharmonic mostly came out at 0.4 to 0.9 times their measured conductivities, but CuI at 4 times. The force constants were fitted to the forces in 78 randomly displaced supercells, with Born charges found by perturbation theory with r²SCAN.", "By direction, the solution came to 1.75 W/(m K) in the plane of a and b, and 1.79 along c.", "The heat capacity is 3.36 MJ/(m³ K). In displacements as large as classical thermal motion's, the cubic forces are 30% of the harmonic ones. The strongest bonds set that figure, which says little of a loosely held atom. Over all the modes, most of which carry little heat, the phonons' widths are on average 8.6% of their frequencies. Four-phonon collisions make 19% of the scattering of those that carry the heat.", "Half of the heat is carried by phonons below 56 cm⁻¹, and nine tenths below 151, in a spectrum that reaches 530. Half is carried by free paths of over 6.8 nm, in modes that hold 0.90% of the heat capacity. Half is carried by phonons that are faster than 2.3 km/s, and half by those that live longer than 1.9 ps. These medians follow whichever modes still carry the heat, so more scattering can raise them.", "By frequency, in steps of 25 cm⁻¹ from zero, the shares of the heat are 13, 30, 23, 15, 6, 3, 3, 1 and 1%, with 5% above 225. By branch, counted from the lowest at each wavevector, the first 6 carry 30, 22, 15, 6, 2 and 7%, and the other 48 together 17%.", "These are the 8 modes with the largest shares of the heat on this mesh of 405 wavevectors, each with its number of equivalent wavevectors, its frequency, speed and lifetime, and their joint share: branch 1 at q = (1/9, 0, 1/5), ×8, 25 cm⁻¹, 2.4 km/s, 13 ps, 4.0%; branch 3 at q = (0, 0, 1/5), ×2, 42 cm⁻¹, 5.8 km/s, 7.3 ps, 3.8%; branch 1 at q = (1/9, 0, 0), ×4, 18 cm⁻¹, 2.4 km/s, 17 ps, 3.5%; branch 3 at q = (1/9, 0, 1/5), ×8, 56 cm⁻¹, 5.0 km/s, 2.2 ps, 3.2%; branch 2 at q = (1/9, 0, 1/5), ×8, 34 cm⁻¹, 3.3 km/s, 4.5 ps, 2.9%; branch 1 at q = (2/9, 1/9, 1/5), ×16, 41 cm⁻¹, 2.6 km/s, 4.3 ps, 2.4%; branch 2 at q = (1/9, 0, 0), ×4, 30 cm⁻¹, 3.7 km/s, 5.2 ps, 2.4%; branch 1 at q = (1/9, 1/9, 1/5), ×8, 25 cm⁻¹, 2.0 km/s, 10 ps, 2.3%. The modes nearest Γ also stand for the longer waves that the mesh misses, so their shares, and those of the lowest frequencies, depend on the mesh. The four-phonon rates are sampled at random, so the lifetime and share of a mode that is scattered mostly that way can be far off.", "It would be 17% higher without four-phonon scattering, the same with one isotope of each element, and the same by relaxation times, which treat every collision as resisting the flow. Tunnelling between modes gives 39% of it, or 0.69 W/(m K), which is left out of the shares of the heat above. Our own correction for the longest sound waves, which phono3py's mesh samples poorly, gives 8% of the conductivity. In grains of 100 nm, whose walls scatter every phonon, it is 1.64 W/(m K), or 93% as much. That includes 0.69 W/(m K) of tunnelling, which was calculated again with the walls' scattering added to the modes' widths. Of the heat in those grains, tunnelling aside, half is carried below 59 cm⁻¹ and nine tenths below 162, and the lowest three branches carry 64%. Tunnelling isn't calculated again for the mean values without four-phonon scattering and with one isotope of each element, but is held at 0.69 W/(m K).", "By the fitted force constants, the lowest optical mode at Γ is 58 cm⁻¹, moving the atoms mostly perpendicular to c, with 100% of its kinetic energy on F (37% on F3 and 36% on F2); and the lowest mode of the waves that double the cell, at Z, is 40 cm⁻¹, moving the atoms mostly perpendicular to c, with 34% of its kinetic energy on F (12% on F2 and 12% on F3), 30% on Rh and 30% on Cu. Under 40 cm⁻¹ the fit can be off by tens of cm⁻¹, and can hide a weak instability. A mode can be low because its atoms are heavy, so these shares needn't show which atom is held most loosely.", "At 600 K its phonons are strongly damped. Heat then also shifts their frequencies, which is left out, and can change the value by a third or more.", "A separate calculation of its harmonic spectrum, by frozen waves, found no imaginary mode at its own wavevectors."]}, "run_times": {"this_property": ["Drawing of randomly displaced supercells: 2 s on 4 vCPUs (AMD EPYC).", "r²SCAN single point, 82 runs: from 9 s (54 atoms, 12 k-points) to 59 s (90 atoms, 3×3×3 k-mesh) on 16 vCPUs, summing to 25 min.", "r²SCAN DFPT permittivity and Born charges with their ground state (18 atoms, 192 k-points, further k-points of its own for the field's response): 2.1 min on 16 vCPUs (Intel Xeon).", "phono3py and FourPhonon, phonon Boltzmann transport with three-phonon scattering and randomly sampled four-phonon processes, after a fit of force constants to given forces (18 atoms, 405 three-phonon q-points): 3.2 min on 16 vCPUs (AMD EPYC).", "Together these used 8.0 vCPU-hours."]}}